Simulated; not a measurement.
{"formula": "CaLa2Se4", "space_group": "Fd-3m", "property": "relaxed structure and formation energy", "method": {"name": "r²SCAN+rVV10", "program": "dft"}, "notes": ["A learned potential took the relaxation's first steps, and DFT finished it. No distortion of lower symmetry was looked for, except any that an order of spins or orbitals brings, so the crystal may be unstable against one.", "The hull is built from a list of measured and predicted phases of these elements, in the same method. Most of those were relaxed by a learned potential and then loosely by DFT, which in a few left the potential's cell as it was.", "The formation energy is relative to fcc Ca, double hcp La and trigonal Se.", "The gap in r²SCAN+rVV10 is typically 20 to 30% too narrow, by our tests."], "values": {"formation_energy_eV_per_atom": -2.202, "energy_above_hull_meV_per_atom": 149, "cohesive_energy_eV_per_atom": 5.27, "band_gap_eV": 2.59, "gap_is_direct": false, "least_direct_gap_eV": 2.63, "density_g_per_cm3": 4.42, "volume_Å3_per_atom": 34.02, "magnetic_order": "none", "dimensions_of_bonding": 3, "is_polar": false, "nearest_neighbours_Å": {"Ca–Se": 2.85, "La–Se": 3.01}, "neighbours": {"La": "6 Se at 3.01 Å [LaSe₆ octahedron, angles 86 to 94°]", "Ca": "4 Se at 2.85 Å [CaSe₄ tetrahedron]", "Se": "1 Ca at 2.85 Å and 3 La at 3.01 Å"}, "lowest_mixture_of_other_formulas": [{"formula": "La2Se3", "space_group": "Pnma", "share_of_atoms": 0.714, "formation_energy_eV_per_atom": -2.356, "structure_is_by_analogy": true}, {"formula": "CaSe", "space_group": "Fm-3m", "share_of_atoms": 0.286, "formation_energy_eV_per_atom": -2.337, "structure_is_from": "the Materials Project"}], "energy_above_that_mixture_meV_per_atom": 149}, "structure": {"origin_choice": 2, "cell": {"a": 12.397}, "sites": [["La", "16c", 0, 0, 0], ["Ca", "8b", 0.375, 0.375, 0.375], ["Se", "32e", 0.2423, 0.2423, 0.2423]], "relaxed_in": "r²SCAN+rVV10", "before_relaxation": {"source": "a guess, made by putting other elements into a known structure and scaling its cell", "space_group": "Fd-3m", "origin_choice": 2, "cell": {"a": 12.656}, "sites": [["La", "16c", 0, 0, 0], ["Ca", "8b", 0.375, 0.375, 0.375], ["Se", "32e", 0.2455, 0.2455, 0.2455]]}}, "notes_on_the_results": {"notes": ["Through its 6 Se, La shares edges with 6 La, and corners with 6 Ca. Through its 4 Se, Ca shares corners with 12 La.", "Another structure of this formula, one built by analogy with a form of SrLa₂Se₄, in space group I-42d, lies 143 meV per atom below the crystal. That structure has a formation energy of −2.345 eV per atom and 26.1 Å³ per atom, and is listed with 14 atoms in its primitive cell. On its own mesh of k-points, that structure's gap is 2.2 eV in r²SCAN+rVV10.", "No moments survive from a start with parallel spins.", "The band gap is indirect, from L to Γ. The least direct gap lies at Γ."], "on_the_method": {"known_error": "On compounds with a large volume per atom in our tests, it missed measured formation enthalpies by 0.06 eV per atom and volumes by 1.7% on average. Its competing phases and elements may have used any of our builds. Put on one zero, their energies agreed within 0.13 meV per atom in nine of ten, but about one magnetic run in fifty ended in another state."}}, "run_times": {"relaxation_and_ground_state": ["The learned potential PET-MAD, first guess at the structure, which DFT may not use (14 atoms): 16 s on 4 vCPUs (AMD EPYC).", "r²SCAN+rVV10 single point, 2 runs (14 atoms): 15 s (5×5×5 k-mesh) and 16 s (3×3×3 k-mesh, spin-polarised) on 4 vCPUs (AMD EPYC).", "r²SCAN+rVV10 relaxation (14 atoms, 3×3×3 k-mesh, 4 steps): 14 s on 4 vCPUs (AMD EPYC).", "r²SCAN+rVV10 single point with band energies (14 atoms, 3×3×3 k-mesh, bands at 22 k-points): 9 s on 16 vCPUs (AMD EPYC).", "r²SCAN+rVV10 single point with band energies (14 atoms, 3×3×3 k-mesh, bands at 15 k-points): 15 s on 4 vCPUs (AMD EPYC).", "Together these used 7.5 vCPU-minutes."]}}